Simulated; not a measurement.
{"formula": "ZnTiF6", "space_group": "R-3", "property": "point defect", "of": {"defect": "interstitial F"}, "method": {"name": "HSE06 supercell at one k-point, with the atoms held where r²SCAN left them after a search in PBEsol, and corrected for its size", "program": "VASP 6.6.1, with our DFT code for the band gap and the permittivities, and pydefect 0.10.1 for the correction"}, "notes": ["Charges from +1 to −1 were calculated, in a supercell of 64 atoms whose images lie 10.3 Å apart. There, at one mean-value k-point, away from Γ, VASP relaxed nine defect structures with PBEsol, and then, with r²SCAN, the best at each charge that the defect held. A relaxation stops, often at its first step in the second functional, once it is predicted to gain under 4 meV more in the first or 8 meV in the second, and that gain is counted. One that runs out of steps may have up to 50 meV left. The size correction (after Kumagai and Oba) uses a static permittivity of 8.3 to 9.2 by axis.", "Each charge's spin was chosen at a k-point that splits degenerate levels, and in PBEsol unless another came close there, so a higher one may be the true one. Only its likeliest places were calculated, so a lower one may have been missed. Only the nearest neighbours are listed, so longer bonds may be left out.", "The remaining notes are on the crystal's structure and ground state.", "The gap of a halide in r²SCAN is typically 25 to 35% too narrow, by our tests."], "caution": "Some of these results are doubtful; see the notes after them.", "structure": {"cell": {"a": 5.147, "c": 13.513}, "sites": [["Zn", "3a", 0, 0, 0], ["Ti", "3b", 0, 0, 0.5], ["F", "18f", 0.0135, 0.4004, 0.2468]], "relaxed_in": "r²SCAN", "starting_structure": "a calculated one from the Materials Project"}, "values": {"host_band_gap_eV": 6.54, "stable_charges": [1, 0, -1], "transition_levels": [{"charges": "+1/0", "above_valence_band_eV": 1.26, "below_conduction_band_eV": 5.28}, {"charges": "0/-1", "above_valence_band_eV": 2.21, "below_conduction_band_eV": 4.33}]}, "ground_state": {"method": "r²SCAN", "program": "our DFT code", "energy_above_hull_meV_per_atom": 0, "magnetic_order": "none"}, "notes_on_the_results": {"notes": ["VASP then ran HSE06 on three of the defect's structures and on the perfect cell, with the atoms held. Those are the states that were stable in r²SCAN or might become so, and the hybrid hasn't tested any other charge. The valence-band top is the perfect cell's highest level, moved by r²SCAN's step from its k-point to the true top, and the gap of 6.5 eV is HSE06's by our DFT code.", "As the Fermi level rises through the gap, the defect's charge goes from +1 to 0, then −1. (+1/0) lies 1.26 eV above the valence-band top and 5.28 eV below the conduction-band bottom. (0/−1) lies 2.21 eV above the valence-band top and 4.33 eV below the conduction-band bottom.", "Counting from the valence-band top, the study from r²SCAN's energies, in the same gap, has (+1/0) at 1.43 eV; (0/−1) at 2.36 eV.", "At a charge of −1, it has 1 Ti at 1.92 Å, 1 Zn at 2.07 Å and 2 F at 2.27 Å, and one F atom has moved 0.9 Å away from it. At a charge of 0, with one unpaired electron and 92% of the atoms' spin on two F, it has 2 F at 1.87 to 2.23 Å and 1 Ti at 2.00 Å, and one F atom has moved 0.8 Å away from it. At a charge of +1, it has 2 F at 1.71 Å.", "At a charge of +1, HSE06 leaves a force of 0.8 eV/Å, net of any in the perfect cell, on an atom, so that state might gain up to some tenths of an eV by relaxing.", "HSE06 often makes so wide a gap too narrow, by a few tenths of an eV or, in the widest, by over 2 eV, so levels may lie further from one edge or both than is given, and one just inside the true gap may be missed.", "The remaining notes are on the crystal's structure and ground state.", "An estimate puts this formula's other structure higher. It rests on a stored DFT result in ABINIT's r²SCAN, shifted by a fit to the scale of our DFT code's r²SCAN. Only the shift depends on a structure that a learned potential relaxed."], "on_the_method": {"known_error": "This sort of defect wasn't checked systematically, but donors' levels deeper than 0.1 eV were 0.3 eV from measured ones on average, and anion vacancies' 0.5 eV."}}, "run_times": {"this_property": ["Our DFT code, r²SCAN single point (8 atoms, 98 k-points): 4 s on 4 vCPUs (AMD EPYC).", "Our DFT code, HSE06 single point (8 atoms, 4×4×4 k-mesh): 8 s on 16 vCPUs (AMD EPYC).", "Our DFT code, r²SCAN single point with band energies (8 atoms, 6×6×6 k-mesh, bands at 4 k-points): 6 s on 4 vCPUs (Intel Xeon).", "Our DFT code, r²SCAN DFPT Γ-point phonons, permittivity and Born charges with their ground state (8 atoms, 98 k-points, further k-points of its own for the field's response): 15 s on 16 vCPUs (AMD EPYC).", "pydefect, finite-size charge corrections, 11 runs: 2 to 3 s each on 4 vCPUs, summing to 25 s.", "Its runs, timed or not, include those on the perfect crystal, and the semilocal search for the defect's structures."]}}